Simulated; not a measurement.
{"formula": "La8CoMn7O24", "space_group": "Pm-3m", "property": "electric field gradients and quadrupole couplings", "method": {"name": "r²SCAN+U (U = 2.3 eV on Co and 1.7 eV on Mn)", "program": "dft", "known_error": "In our tests on 74 crystals, none a known magnet or with a U, 83 quadrupole couplings lay typically 10% from the measured ones, but small ones can be far off, and in four salts with nearly degenerate d orbitals Fe's Mössbauer splittings were mostly 1.6 to 3 times too large."}, "notes": ["The gradients are those of the magnetic state, whose order, uneven filling of the orbitals or slight distortion can give a site a gradient or an asymmetry that the structure's symmetry forbids.", "The remaining notes are on the crystal's structure and ground state.", "r²SCAN+U can choose the wrong magnetic order, or give one to a crystal that really has none."], "caution": "Some of these results are doubtful; see the notes after them.", "values": {"sites": null}, "structure": {"cell": {"a": 7.779}, "sites": [["La", "8g", 0.2468, 0.2468, 0.2468], ["Co", "1a", 0, 0, 0], ["Mn", "1b", 0.5, 0.5, 0.5], ["Mn", "3c", 0, 0.5, 0.5], ["Mn", "3d", 0.5, 0, 0], ["O", "6e", 0.2476, 0, 0], ["O", "6f", 0.2489, 0.5, 0.5], ["O", "12h", 0.25, 0.5, 0]], "relaxed_in": "r²SCAN+U (U = 2.3 eV on Co and 1.7 eV on Mn)", "starting_structure": "a calculated one from the Open Quantum Materials Database"}, "ground_state": {"method": "r²SCAN+U", "program": "dft", "energy_above_hull_meV_per_atom": 55, "magnetic_order": "ferromagnetic", "kind_of_order_is_decided_in_this_method": false}, "notes_on_the_results": {"notes": ["The gradients are for atoms at rest. Vzz is the tensor's principal value of largest size, in 10²¹ V/m², and η its asymmetry. C_Q is the size of eQVzz/h, for ⁵⁵Mn, which has spin 5/2 and Q = +330 mb (Stone, IAEA, INDC(NDS)-0833, 2021). A site's number counts its element's sites in the structure's order. None is given as a value, since a gradient at Mn didn't settle.", "Mn1 has no gradient.", "The gradient at Mn2 didn't settle, since its Vzz of about +0.06 changes by 0.17 on a coarser mesh of k-points.", "The gradient at Mn3 didn't settle, since its Vzz of about −0.40 changes by 0.20 on a coarser mesh of k-points.", "Vzz at other sites: La −1.00, Co 0 by symmetry, O1 +5.72, O2 +5.46, O3 +5.13.", "At another element's site that isn't called unsure, a coarser mesh of k-points may change the gradient by up to a quarter, or by 0.04 × 10²¹ V/m² where it is small.", "The remaining notes are on the crystal's structure and ground state.", "The Co and Mn ions lie on a symmetry axis and, by a rough count from the net moment, may have their d level partly filled, and no run started from a Jahn–Teller distortion that alternates from ion to ion. So r²SCAN+U could have missed a gap that needs such a distortion, or an order of the orbitals or charges.", "The electrons with a U may settle in several states, and this is the lowest that a search found in this cell.", "The crystal comes out as a metal with its U, which suits insulators: a U favours moments, and an order of charges or orbitals that would open a gap can be missed."]}, "run_times": {"this_property": ["r²SCAN+U single point with electric field gradients, 2 runs (40 atoms, spin-polarised): 52 s (108 k-points) and 66 s (256 k-points) on 16 vCPUs (Intel Xeon)."]}}